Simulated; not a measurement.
{"formula": "TaPt3", "space_group": "Pmmn", "property": "pair of antisites", "of": {"defect": "Pt and Ta on each other's sites", "charge": 0}, "method": {"name": "r²SCAN supercell, relaxed in a fixed cell", "program": "dft", "known_error": "It wasn't checked against measurement; in seven tests a larger cell changed it by up to 0.34 eV, and may change it by more where the two atoms aren't neighbours or leave their sites."}, "notes": ["Two nearby atoms of unlike elements, from among Pt and Ta, were exchanged in a supercell of 64 atoms that repeats every 10.7 Å, and all atoms were relaxed in the fixed cell.", "An element's sites are numbered in the order in which the structure lists them.", "The values leave out spin–orbit coupling."], "structure": {"origin_choice": 2, "cell": {"a": 4.584, "b": 5.563, "c": 4.892}, "sites": [["Ta", "2a", 0.25, 0.25, 0.1596], ["Pt", "2b", 0.25, 0.75, 0.1581], ["Pt", "4e", 0.25, -0.0001, 0.6658]], "relaxed_in": "r²SCAN", "starting_structure": "a measured one from the Crystallography Open Database"}, "values": {"energy_to_exchange_two_nearby_atoms_eV": 2.4}, "ground_state": {"method": "r²SCAN", "program": "dft", "energy_above_hull_meV_per_atom": 0, "magnetic_order": "none"}, "notes_on_the_results": {"notes": ["The cheapest pair is Pt2–Ta (2.81 Å), whose exchange takes 2.40 eV.", "The mean distance to the atoms that were nearest to each site goes from 2.81 to 2.81 Å with Ta on Pt2's site (3 Ta and 9 Pt, which end at 2.65 to 3.04 Å) and from 2.80 to 2.82 Å with Pt on Ta's site (11 Pt and 1 Ta, which end at 2.65 to 2.89 Å).", "A learned potential (PET-OMat) gave DFT its first guesses, and found no other low minimum by pushing the atoms around this pair, leaving aside any in which it goes back. Also relaxed: Pt1–Ta (2.77 Å), 0.07 eV higher; Pt2–Ta (2.79 Å), 0.14 eV higher; Pt2–Ta (2.84 Å), 0.20 eV higher; Pt1–Ta (2.78 Å), 0.41 eV higher. Part of that comparison is only on the relaxation's coarser k-points."]}, "run_times": {"this_property": ["The learned potential PET-OMat, relaxations of a supercell with an antisite pair (64 atoms, 5 defect positions): 23 s on 16 vCPUs (AMD EPYC).", "r²SCAN relaxation in a fixed cell, 6 runs (64 atoms, 16 k-points): from 72 s (4 steps) to 98 s (6 steps) on 16 vCPUs (AMD EPYC), summing to 8.5 min.", "r²SCAN single point, 14 runs: from 13 s (8 atoms, 1,512 k-points) to 7.1 min (64 atoms, 189 k-points) on 16 vCPUs (AMD EPYC), summing to 38 min.", "r²SCAN single point (8 atoms, 128 k-points): 8 s on 4 vCPUs (AMD EPYC).", "Together these used 13 vCPU-hours.", "Its runs, timed or not, include those on the perfect crystal."]}}